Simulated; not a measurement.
{"formula": "C20H24N2O6", "space_group": "P-1", "property": "band gap", "method": {"name": "HSE06, without phonons or spin–orbit coupling, but for the values that name the coupling", "program": "dft", "known_error": ""}, "notes": ["Coordinates of k are in the reciprocal axes of the conventional cell."], "structure": {"cell": {"a": 7.36, "b": 7.685, "c": 8.922, "alpha": 89.43, "beta": 74.75, "gamma": 65.93}, "sites": [["C", "2i", 0.0105, 0.2711, 0.0624], ["C", "2i", 0.1484, 0.8054, 0.6877], ["C", "2i", 0.2419, 0.471, 0.7277], ["C", "2i", 0.268, 0.4144, 0.3148], ["C", "2i", 0.3054, 0.0904, 0.4009], ["C", "2i", 0.3223, 0.5252, 0.2038], ["C", "2i", 0.3638, 0.2146, 0.2873], ["C", "2i", 0.4311, 0.7609, 0.9657], ["C", "2i", 0.4725, 0.4406, 0.0599], ["C", "2i", 0.4836, 0.8711, 0.8533], ["H", "2i", 0.0565, 0.1204, 0.0287], ["H", "2i", 0.0689, 0.6432, 0.0182], ["H", "2i", 0.1101, 0.0966, 0.5968], ["H", "2i", 0.1482, 0.296, 0.0567], ["H", "2i", 0.1354, 0.4079, 0.7202], ["H", "2i", 0.1491, 0.4847, 0.4229], ["H", "2i", 0.2604, 0.7481, 0.5719], ["H", "2i", 0.2458, 0.6796, 0.231], ["H", "2i", 0.3296, 0.3972, 0.8079], ["H", "2i", 0.3509, 0.4487, 0.6128], ["H", "2i", 0.3138, 0.8337, 0.0743], ["H", "2i", 0.4088, 1.0261, 0.8734], ["O", "2i", 0.0504, 0.9817, 0.7255], ["O", "2i", 0.1392, 0.1873, 0.5187], ["O", "2i", 0.4005, 0.9161, 0.3845], ["N", "2i", 0.1292, 0.6743, 0.7805]], "relaxed_in": "r²SCAN+rVV10", "starting_structure": "a measured one from the Crystallography Open Database"}, "values": {"band_gap_eV": 3.59, "gap_type": "indirect", "valence_top_at": "zone-boundary point k = (0.5, 0, 0)", "conduction_bottom_at": "zone-boundary point k = (0.5, 0.5, 0.5)", "least_direct_gap_eV": 3.65, "least_direct_gap_at": "zone-boundary point k = (0.5, 0.5, 0.5)", "band_gap_with_spin_orbit_eV": 3.59}, "ground_state": {"method": "r²SCAN+rVV10", "program": "dft", "energy_above_hull_meV_per_atom": 149, "band_gap_eV": 2.91, "magnetic_order": "none"}, "notes_on_the_results": {"notes": ["Spin–orbit coupling doesn't change the gap in r²SCAN on this structure, and so is taken not to change HSE06's.", "The remaining notes are on the crystal's structure and ground state.", "Its volume ends 6% smaller than in the measured structure from which it began. The calculation leaves out thermal and zero-point expansion."]}, "run_times": {"this_property": ["HSE06 single point with band energies (52 atoms, 3×3×3 k-mesh, bands at 7 k-points): 25 s on 32 vCPUs (Intel Xeon).", "r²SCAN single point, 2 runs (52 atoms): 4 s (3×3×3 k-mesh) and 23 s (100 k-points) on 16 vCPUs.", "r²SCAN single point with band energies, 3 runs (52 atoms, 3×3×3 k-mesh): from 7 s to 16 s (both of those: bands at 45 k-points) on 16 vCPUs, summing to 32 s.", "r²SCAN+SOC single point with band energies (52 atoms, 3×3×3 k-mesh, with a search for the band edges over many further k-points): 20 s on 16 vCPUs (Intel Xeon).", "Together these used 34 vCPU-minutes.", "Of these, the runs added for a study of the band edges with spin–orbit coupling (methods run: r²SCAN, r²SCAN+SOC) used 21 vCPU-minutes.", "A calculation may also rest on runs that weren't added for it."]}}